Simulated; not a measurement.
{"formula": "Au", "space_group": "Im-3m", "property": "core-level shift in X-ray photoemission", "of": {"line": "Au 4f", "reference": "gold, in space group 225"}, "method": {"name": "r²SCAN without spin–orbit coupling, with a core electron lifted to the Fermi level on one atom in a supercell of 27 atoms, and the valence electrons relaxed (ΔSCF). Our own script subtracts the reference crystal's result", "program": "VASP 6.6.1", "known_error": "In our tests on 43 lines of metals it missed the measured shifts by 0.3 eV on average, and Pd's and Pt's in intermetallics were about 0.6 too high."}, "notes": ["A positive shift is a higher binding energy than the reference's. The initial-state part is from the level's depth in the ground state, and the screening part is positive where the hole is screened less well than in the reference. Satellites, vibrations and surfaces are left out.", "The level's depth is from the crystal's own cell, and the screening part from two runs of the supercell with the same settings, with the hole and without. There the hole's atom is a species of its own, and the others may have softer PAW files.", "The reference was calculated at its measured structure."], "caution": "The crystal's structure or ground state is in some doubt; see the notes after the results.", "values": {"binding_energy_from_the_fermi_level_eV": 83.76, "binding_energy_shift_eV": -0.24, "initial_state_part_eV": -0.23, "screening_part_eV": -0.01, "counted_from": "the Fermi level", "reference_counted_from": "the Fermi level"}, "structure": {"cell": {"a": 3.278}, "sites": [["Au", "2a", 0, 0, 0]], "relaxed_in": "r²SCAN", "starting_structure": "a calculated one from the Materials Cloud three-dimensional crystals database, as copied in the data set Massive Atomic Diversity"}, "ground_state": {"method": "r²SCAN", "program": "our DFT code", "energy_above_hull_meV_per_atom": 20, "magnetic_order": "none"}, "notes_on_the_results": {"notes": ["The remaining notes are on the crystal's structure and ground state.", "Another structure of this formula, one from the Materials Project in space group Fm-3m, lies 20 meV per atom below the crystal."]}, "run_times": {"this_property": ["VASP, r²SCAN ground state with its core levels, 2 runs (1 atom, 23×23×23 k-mesh): 14 to 20 s each on 16 vCPUs (AMD EPYC).", "VASP, r²SCAN ΔSCF core-level binding energy from a ground state and a core-hole run, 2 runs (27 atoms, 4×4×4 k-mesh): 2.1 to 3.0 min each on 16 vCPUs.", "Together these used 90 vCPU-minutes.", "Its runs, timed or not, include those on its reference."]}}